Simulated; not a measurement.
{"property": "binding energies and charge levels of a defect pair", "host": "wurtzite GaN", "formula": "GaN", "space_group": "P6_3mc", "defect": "Ca on a site of Ga next to F on a site of N", "symbol": "Ca_Ga–F_N", "method": "The defects' values and the gaps are calculated by DFT, and not measured. The main ones are the hybrid HSE06's, with r²SCAN's beside them where those were obtained. The program is the DFT code, a plane-wave PAW code, at 420 eV, with one mean-value k-point in each supercell. In every functional the cell is held at r²SCAN's lattice, and the host's sites and the distances between them are r²SCAN's. At each charge r²SCAN relaxed many starts in the small cell (sites, bonds made or broken, spins and random moves), and the best of those in the main cell. HSE06 then relaxed the best few at the charges that might be stable, with further starts where a carrier might settle on one atom. Charged cells have Kumagai and Oba's correction (Phys. Rev. B 89, 195205), by our own code, with the static permittivity. Band edges are the perfect crystal's in the same functional, a hybrid's from a coarse mesh plus r²SCAN's change to a fine one, and they aren't shifted to the measured gap. As a check of the size, r²SCAN's lowest structures were relaxed again in the large cell. There is no spin–orbit coupling, dispersion term or vibrational energy. Each run's spin is collinear and fixed. Open shells with no net spin were tried only on dangling bonds in a covalent crystal, or where some moments had turned over by themselves. Holes on separate anions were mostly tried only with parallel spins, so their net spin is undecided.", "known_error": "Against 60 measured levels of pairs, most of them in Si and none a deep one in an oxide, this method's HSE06 missed by 0.09 eV on average and by at most 0.42, so close levels or spins may be in the wrong order, and 14 of the 60 came out metastable or at or beyond a band's edge. Against 18 measured binding energies HSE06 missed by 0.21 eV on average and by at most 0.74, nearly always binding too strongly. Other functionals' values weren't checked against measurements. Levels in wide-gap oxides and nitrides are probably less sure, since they move with the share of exact exchange. The large cell moved about 95% of r²SCAN's levels and bindings by 0.09 eV or less, though it tends to move a layered host's further. Searching 61 defects again, with three times the random moves, found a lower state in HSE06 for 5 of them, by 0.2 to 0.5 eV, and at 7 of 183 stable charges.", "definitions": "The two parts are nearest neighbours of their kinds of site, and an interstitial lies beside its partner or on an atom beside it. A binding energy is the separate parts' energy less the pair's, so it's positive where they attract. At a fixed charge the parts share it in the cheapest way that their counted states allow, which may leave a hole (h⁺) or an electron (e⁻) to the crystal. At a given Fermi level each has its own stable charge, and electrons come and go at that level. A neutral defect is the lowest of its neutral state and its charged ones with their carriers given to the crystal, at the band's edge or self-trapped. Each charge has the lowest sites, shape and spin that were found for it, so a level may join states on unlike sites. Levels are thermodynamic. Stable charges, structures and unlabelled values are HSE06's. A level at or just beyond an edge is of a localised state, and may lie inside the real gap, above all where HSE06's is too narrow. Another functional's values are for the same charges, from its own valence band, and may lie outside its own gap. They're left out where no such state was obtained in it, or its lowest isn't counted. A state isn't counted if a carrier has over 30% of its weight spread on the far half of the atoms, so shallow, hydrogen-like levels are missing, and such a donor or acceptor shows as charged across the gap. Nor is one in which the host breaks down at an extreme charge, by joining its anions with more holes than the parts bring or by further atoms leaving their sites, though most that have a milder charge's shape do count, as do most pairs with v_O at +2. Such states weren't searched in full. A state's energy is its cell's less the perfect cell's, with its electrons exchanged at the valence band's top and no reservoir for its atoms. Its nearest atoms are in Å from its middle. An atom's moment is the spin in its share of the cell, which can be a neighbour's dangling bond's. A small v is a vacancy.", "notes_with_values_in_HSE06_unless_they_name_another_method": [], "band_gap_eV": {"HSE06": 3.2, "r2SCAN": 2.35}, "binding_energies": {"at_fixed_charge": [{"reaction": "Ca_Ga(-1) + F_N(+2) → Ca_Ga–F_N(+1)", "binding_eV": {"HSE06": 1.91, "r2SCAN": 1.91, "r2SCAN_in_the_large_cell": 1.89}}, {"reaction": "Ca_Ga(-1) + F_N(0) → Ca_Ga–F_N(-1)", "binding_eV": {"HSE06": 1.05, "r2SCAN": 1.06, "r2SCAN_in_the_large_cell": 1.06}}], "by_fermi_level_in_HSE06": [{"fermi_level": "the valence band's top", "reaction": "Ca_Ga(+1) + F_N(+2) + 2 e⁻ → Ca_Ga–F_N(+1)", "binding_eV": {"HSE06": 1.4}}, {"fermi_level": "mid-gap", "reaction": "Ca_Ga(-1) + F_N(+2) → Ca_Ga–F_N(+1)", "binding_eV": {"HSE06": 1.91}}, {"fermi_level": "the conduction band's bottom", "reaction": "Ca_Ga(-1) + F_N(0) → Ca_Ga–F_N(-1)", "binding_eV": {"HSE06": 1.05}}], "between_neutral_defects_in_HSE06": {"binding_eV": {"HSE06": 3.59}, "with_their_carriers_in_the_crystal": ["Ca_Ga–F_N(+1)"]}, "further_apart_in_r2SCAN": {"charge": 1, "about": "Some pairings beyond nearest neighbours, on the nearest pair's kinds of site, each relaxed once at its spin, with no search. A negative energy means that it's bound more strongly.", "pairings": [{"sites_apart_Å": 3.23, "energy_above_the_nearest_pair_eV": {"r2SCAN": 0.99}}, {"sites_apart_Å": 3.73, "energy_above_the_nearest_pair_eV": {"r2SCAN": 1.17}}, {"sites_apart_Å": 3.74, "energy_above_the_nearest_pair_eV": {"r2SCAN": 1.2}}, {"sites_apart_Å": 4.54, "energy_above_the_nearest_pair_eV": {"r2SCAN": 1.21}}, {"sites_apart_Å": 4.54, "energy_above_the_nearest_pair_eV": {"r2SCAN": 1.22}}]}}, "stable_charges_in_HSE06": [1, -1], "charge_transition_levels": [{"transition": "(+1/-1)", "above_valence_band_eV": {"HSE06": 3.12, "r2SCAN": 2.52, "r2SCAN_in_the_large_cell": 2.51}, "below_conduction_band_in_HSE06_eV": 0.08}], "levels_of_metastable_charges_between": [{"transition": "(0/-1)", "above_valence_band_eV": {"HSE06": 2.93, "r2SCAN": 2.35}, "below_conduction_band_in_HSE06_eV": 0.27}], "parts_alone": {"Ca_Ga": {"stable_charges_in_HSE06": [1, 0, -1], "charge_transition_levels": [{"transition": "(+1/0)", "above_valence_band_eV": {"HSE06": 0.03}, "below_conduction_band_in_HSE06_eV": 3.17}, {"transition": "(0/-1)", "above_valence_band_eV": {"HSE06": 0.49, "r2SCAN": 0.16, "r2SCAN_in_the_large_cell": 0.16}, "below_conduction_band_in_HSE06_eV": 2.71}]}, "F_N": {"stable_charges_in_HSE06": [2, 0], "charge_transition_levels": [{"transition": "(+2/0)", "above_valence_band_eV": {"HSE06": 2.68, "r2SCAN": 2.09, "r2SCAN_in_the_large_cell": 2.09}, "below_conduction_band_in_HSE06_eV": 0.51}], "levels_of_metastable_charges_between": [{"transition": "(+2/+1)", "above_valence_band_eV": {"HSE06": 2.89, "r2SCAN": 2.27, "r2SCAN_in_the_large_cell": 2.28}, "below_conduction_band_in_HSE06_eV": 0.31}, {"transition": "(+1/0)", "above_valence_band_eV": {"HSE06": 2.48, "r2SCAN": 1.91, "r2SCAN_in_the_large_cell": 1.91}, "below_conduction_band_in_HSE06_eV": 0.72}]}}, "states": [{"method": "HSE06", "charge": 2, "stable_for_fermi_levels_eV": null, "net_spin_μB": 1, "structure": "One Ca lies on a 4-fold site of Ga, with 3 N at 2.18 to 2.25 Å and 1 F at 2.23 Å. One F lies on a 4-fold site of N, with 3 Ga at 2.18 to 2.20 Å and 1 Ca at 2.23 Å. Those two atoms are 2.23 Å apart. Its largest moments, in μB, are 0.74 on N.", "energy_eV": {"HSE06": 1541.259}, "of_which_Kumagai_Oba_correction_eV": 0.701}, {"method": "HSE06", "charge": 1, "stable_for_fermi_levels_eV": [0.0, 3.12], "net_spin_μB": 0, "structure": "One Ca lies on a 4-fold site of Ga, with 3 N at 2.20 to 2.23 Å and 1 F at 2.21 Å. One F lies 0.41 Å from a 4-fold site of N, with 3 Ga at 2.13 to 2.26 Å and 1 Ca at 2.21 Å. Those two atoms are 2.21 Å apart.", "energy_eV": {"HSE06": 1540.841}, "of_which_Kumagai_Oba_correction_eV": 0.192, "nearest_atoms": ["Ca -0.92 0.53 0.32", "F 0.92 -0.53 -0.32", "Ga 2.45 0.71 0.52", "Ga 0.61 -2.47 0.51", "N -2.80 -0.44 -0.28", "N -1.01 2.64 -0.28", "N -1.01 0.58 2.55", "Ga 0.60 -0.35 -2.54"], "next_state_found": {"method": "HSE06", "higher_by_eV": {"HSE06": 0.15}, "net_spin_μB": 0, "structure": "One Ca lies on a 4-fold site of Ga, with 3 N at 2.20 Å and 1 F at 2.22 Å. One F lies 0.32 Å from a 4-fold site of N, with 3 Ga at 2.18 to 2.19 Å and 1 Ca at 2.22 Å. Those two atoms are 2.22 Å apart."}}, {"method": "HSE06", "charge": 0, "stable_for_fermi_levels_eV": null, "net_spin_μB": 1, "structure": "One Ca lies on a 4-fold site of Ga, with 1 F at 2.18 Å and 3 N at 2.21 to 2.24 Å. One F lies 0.72 Å from a 4-fold site of N, with 2 Ga at 1.96 to 1.98 Å and 1 Ca at 2.18 Å. Those two atoms are 2.18 Å apart. Its largest moments, in μB, are 0.41 on Ga and 0.11 on F.", "energy_eV": {"HSE06": 1544.149}, "of_which_Kumagai_Oba_correction_eV": 0}, {"method": "HSE06", "charge": -1, "stable_for_fermi_levels_eV": [3.12, 3.2], "net_spin_μB": 0, "structure": "One F lies between the sites, with 2 Ga at 1.88 to 2.12 Å and 1 Ca at 2.13 Å. One Ca lies on a 4-fold site of Ga, with 1 F at 2.13 Å and 3 N at 2.21 to 2.25 Å. A 4-fold site of N is empty, 1.24 Å from the F and 1.86 Å from the Ca. Those two atoms are 2.13 Å apart.", "energy_eV": {"HSE06": 1547.076}, "of_which_Kumagai_Oba_correction_eV": 0.127, "nearest_atoms": ["F 0.56 0.38 -0.71", "Ca -1.05 0.23 0.67", "Ga 0.63 -2.27 0.75", "Ga 0.50 -0.55 -2.34", "Ga 2.09 0.19 0.74", "N -2.91 -0.71 -0.06", "N -1.10 0.31 2.89", "N -1.12 2.37 -0.02", "N 2.12 2.12 0.10", "N 2.16 0.33 -2.68", "N -1.18 0.34 -2.63", "Ga 2.09 2.13 -1.87"], "next_state_found": {"method": "HSE06", "higher_by_eV": {"HSE06": 0.21}, "net_spin_μB": 0, "structure": "One F lies between the sites, with 2 Ga at 1.87 to 2.09 Å, 1 Ca at 2.13 Å and 1 N at 2.41 Å. One Ca lies on a 4-fold site of Ga, with 1 F at 2.13 Å and 3 N at 2.20 to 2.23 Å. A 4-fold site of N is empty, 1.07 Å from the F and 2.01 Å from the Ca. Those two atoms are 2.13 Å apart."}}], "search": {"charges_tried": [-3, -2, -1, 0, 1, 2, 3], "r2SCAN_relaxations_in_the_small_cell": 385, "r2SCAN_relaxations_in_the_main_cell": 33, "HSE06_relaxations": 11}, "host_crystal": {"lattice": "relaxed in r²SCAN", "primitive_cell_Å": ["3.1830 0.0000 0.0000", "-1.5915 2.7566 0.0000", "0.0000 0.0000 5.1833"], "atoms_Å": ["Ga 0.0000 1.8377 0.0001", "Ga 1.5915 0.9189 2.5917", "N 0.0000 1.8377 1.9530", "N 1.5915 0.9189 4.5447"], "static_permittivity_in_r2SCAN_xx_yy_zz": [9.6, 9.6, 10.6], "supercells": {"small": {"atoms": 72, "nearest_image_Å": 9.9}, "main": {"atoms": 156, "nearest_image_Å": 12.6, "matrix": [[3, -1, 1], [-2, -3, 2], [1, -2, -2]], "k_point": [0.23, 0.27, 0.25]}, "large": {"atoms": 312, "nearest_image_Å": 16.4}}}, "run_times": ["search of many r²SCAN relaxations, four at a time, in the small cell, 11 runs (72 atoms): 642 to 1,288 s each on 16 vCPUs (AMD EPYC).", "r²SCAN relaxation, in the main cell, 39 runs: 49 to 288 s each on 8 vCPUs (AMD EPYC).", "HSE06 band edges, in the primitive cell (4 atoms): 11 s on 32 vCPUs (AMD EPYC).", "r²SCAN band edges, in the primitive cell, 2 runs (4 atoms): 6 to 9 s each on 32 vCPUs (AMD EPYC).", "HSE06 relaxation, in the main cell, 12 runs: 6 to 18 s each on one H100.", "r²SCAN relaxation, in the large cell: 58 s on 32 vCPUs (AMD EPYC).", "r²SCAN relaxation, in the large cell, 2 runs: 6 to 7 s each on one H100."]}